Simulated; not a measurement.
{"material": "amorphous Sc₀.₇Tb₀.₃O₁.₅ on SiGe", "family": "amorphous insulators on silicon, germanium and other cubic channels", "design": {"channel": "SiGe", "host": "Sc", "guest": "Tb", "share": 0.3, "nitrogen": 0}, "what": "one cell of amorphous Sc₀.₇Tb₀.₃O₁.₅", "formula": "Sc28Tb12O60", "method": "Quenched from the melt with the learned potential PET-MAD, which also gave the vibrations, and relaxed with its cell in r²SCAN (our DFT code). The gap with vibrations is from one snapshot, so its difference from the gap at rest is noisy. A gap is at Γ. It passes over one filled level for every 20 anions, and up to as many empty ones that are spread over fewer than ten atoms. Our DFT code is version 0.2.0, and VASP is version 6.6.1, in our patched build r10. PET-MAD gives forces in two ways, as the gradient of its energy and by a quicker direct prediction, which needn't agree with it. This cell was quenched with the gradient, and the glasses in the method's own check against measurements with the direct forces. The optical permittivity is from r²SCAN in VASP.", "check_against_measurements": {"summary": "This method failed its check, against internal photoemission from one group on 12 channels and photoemission from seven groups on silicon. Between channels, a change in the insulator's conduction edge over the channel's valence edge was 0.68 eV off (root mean square), where 0.5 was allowed and predicting no change gives 0.70. A change of insulator was 0.69 eV off for electrons, against 0.64, and 0.87 for holes, against 0.92. Without silica, both were about twice as far off as predicting no change. Against internal photoemission, the conduction edges of insulators other than silica lay 0.5 eV too low on silicon, on average, and 0.5 eV too high on germanium. Barriers for holes were 0.7 eV too high on average, and Al₂O₃'s and HfO₂'s on silicon 0.9 to 2.3 eV too high. Nine of the alloy channels weren't compared, SiGe among them. The channel's gap, which the barrier for electrons subtracts, is unchecked, as are the density, the permittivity and the bonds.", "properties": {}}, "known_limit": "Where our DFT code holds a lanthanide's 4f shell in the core, it uses pslibrary's PAW files with an added f projector. That projector was set by agreement with VASP, so a repeat in VASP isn't wholly independent.", "caveats": ["The learned potential treated Tb as Y. DFT has Tb with its 4f shell in the core, so the edges leave out any 4f levels.", "By our own rule, a cell is partly crystallised if its cations' strongest Bragg peak is over half a perfect crystal's. Glassy ones have 0.15 to 0.4 of it, and some lie between.", "The hybrid's gaps of these glasses can miss those of real films by about 2 eV either way. Silica's is 9.9 eV against a measured 8.9 (Afanas'ev and Stesmans, 2000)."], "quench_ps": 14.1, "partly_crystallised": false, "density_g_cm3": 5.078, "optical_permittivity_zz": 4.057, "gap_ev": {"r2scan": 4.33, "hse06": 5.511, "dielectric_dependent_pbe0": 6.24, "dielectric_dependent_pbe0_with_vibrations": 6.045}, "cations": {"Sc": {"anions_around": 5.679, "median_bond_angstrom": 2.115}, "Tb": {"anions_around": 6.75, "median_bond_angstrom": 2.3}}, "largest_force_left_ev_angstrom": 0.045, "structure_from_learned_potential": {"lattice_angstrom": [[11.047, 0.0, 0.0], [0.0, 11.047, 0.0], [0.0, 0.0, 11.047]], "sites_fractional": [["O", 0.018, 0.6909, 0.5849], ["Sc", 0.0528, 0.4349, 0.9035], ["Sc", 0.4407, 0.6025, 0.3605], ["Sc", 0.3974, 0.1111, 0.4427], ["O", 0.2631, 0.2276, 0.4958], ["O", 0.2569, 0.0331, 0.3117], ["O", 0.4229, 0.9575, 0.8595], ["Sc", 0.9407, 0.8361, 0.3426], ["Sc", 0.8274, 0.088, 0.8387], ["Tb", 0.0257, 0.074, 0.1281], ["O", 0.9488, 0.8968, 0.1797], ["O", 0.3354, 0.5069, 0.4813], ["Sc", 0.9711, 0.8049, 0.7167], ["Sc", 0.7167, 0.0689, 0.2829], ["O", 0.722, 0.202, 0.9497], ["O", 0.1582, 0.559, 0.8176], ["O", 0.0964, 0.2919, 0.8066], ["O", 0.6298, 0.2024, 0.1817], ["Sc", 0.3703, 0.8433, 0.9971], ["O", 0.6983, 0.9599, 0.8919], ["Sc", 0.3398, 0.5282, 0.8585], ["Sc", 0.9882, 0.5784, 0.4488], ["O", 0.9281, 0.027, 0.9704], ["O", 0.2269, 0.3916, 0.0003], ["O", 0.9954, 0.2074, 0.5007], ["Tb", 0.9619, 0.3476, 0.6517], ["O", 0.193, 0.1358, 0.0353], ["Tb", 0.8683, 0.0546, 0.543], ["O", 0.425, 0.2301, 0.0137], ["Sc", 0.129, 0.718, 0.9219], ["O", 0.2899, 0.997, 0.5409], ["O", 0.8984, 0.9652, 0.7105], ["Sc", 0.5752, 0.666, 0.6959], ["O", 0.7884, 0.9298, 0.4023], ["O", 0.7087, 0.7067, 0.5757], ["O", 0.1001, 0.7281, 0.3407], ["O", 0.0422, 0.9545, 0.4453], ["Sc", 0.4504, 0.4072, 0.6064], ["O", 0.4225, 0.9838, 0.1209], ["O", 0.6109, 0.3861, 0.6876], ["O", 0.2023, 0.8024, 0.067], ["Tb", 0.3143, 0.8775, 0.7002], ["Sc", 0.8089, 0.5842, 0.8923], ["O", 0.7687, 0.4248, 0.2416], ["Tb", 0.9039, 0.3056, 0.3512], ["O", 0.6715, 0.9464, 0.1514], ["Sc", 0.2302, 0.8558, 0.4112], ["O", 0.8255, 0.2045, 0.6873], ["O", 0.6497, 0.6542, 0.8538], ["Sc", 0.6308, 0.8694, 0.4943], ["O", 0.3684, 0.3516, 0.7792], ["O", 0.1071, 0.2427, 0.2676], ["Tb", 0.2177, 0.3809, 0.3943], ["O", 0.7928, 0.6603, 0.0723], ["O", 0.8526, 0.4621, 0.4955], ["O", 0.5052, 0.2489, 0.5052], ["O", 0.3874, 0.2671, 0.2685], ["O", 0.5841, 0.7284, 0.3598], ["O", 0.8606, 0.6615, 0.3333], ["Sc", 0.6507, 0.2141, 0.617], ["O", 0.2835, 0.7576, 0.547], ["O", 0.5661, 0.1537, 0.7718], ["O", 0.3432, 0.7553, 0.2933], ["O", 0.1367, 0.8296, 0.7749], ["O", 0.5355, 0.9896, 0.3745], ["Sc", 0.3202, 0.125, 0.1618], ["Sc", 0.7183, 0.5923, 0.4399], ["Sc", 0.1921, 0.674, 0.1962], ["Tb", 0.5748, 0.0768, 0.0204], ["O", 0.5683, 0.4956, 0.4608], ["Sc", 0.3883, 0.3923, 0.1214], ["Tb", 0.6005, 0.5919, 0.0703], ["O", 0.4168, 0.572, 0.6976], ["Sc", 0.8947, 0.5548, 0.1793], ["O", 0.0235, 0.47, 0.2966], ["Sc", 0.5118, 0.86, 0.236], ["O", 0.9534, 0.3756, 0.0627], ["O", 0.4998, 0.7564, 0.0847], ["Sc", 0.1108, 0.3945, 0.1508], ["Tb", 0.2062, 0.6011, 0.6227], ["O", 0.2619, 0.4961, 0.2221], ["Sc", 0.2585, 0.2454, 0.8934], ["O", 0.4639, 0.4812, 0.9797], ["O", 0.515, 0.8334, 0.6515], ["O", 0.0668, 0.5872, 0.0741], ["O", 0.323, 0.7143, 0.8777], ["O", 0.8661, 0.1644, 0.2094], ["O", 0.6679, 0.0193, 0.5998], ["Tb", 0.8214, 0.8617, 0.0279], ["O", 0.7386, 0.203, 0.4263], ["O", 0.7112, 0.4427, 0.9823], ["O", 0.9305, 0.7345, 0.8813], ["Sc", 0.7783, 0.3003, 0.088], ["Sc", 0.5794, 0.9753, 0.7572], ["Sc", 0.14, 0.1112, 0.4392], ["O", 0.099, 0.4566, 0.5385], ["Tb", 0.5705, 0.3331, 0.8713], ["O", 0.9122, 0.472, 0.7992], ["O", 0.5093, 0.4925, 0.2226], ["Tb", 0.5851, 0.3311, 0.3332]]}, "structure_after_r2scan": {"lattice_angstrom": [[11.262, 0.148, 0.388], [0.148, 10.82, 0.064], [0.388, 0.064, 11.088]], "sites_fractional": [["O", 0.0156, 0.693, 0.5866], ["Sc", 0.0563, 0.4262, 0.9002], ["Sc", 0.4269, 0.6222, 0.396], ["Sc", 0.3847, 0.0967, 0.4574], ["O", 0.2358, 0.2048, 0.4925], ["O", 0.2719, 0.0218, 0.3246], ["O", 0.4233, 0.9428, 0.8493], ["Sc", 0.9464, 0.8415, 0.3321], ["Sc", 0.8172, 0.09, 0.831], ["Tb", 0.0216, 0.0763, 0.1005], ["O", 0.9501, 0.9006, 0.1674], ["O", 0.3317, 0.4829, 0.494], ["Sc", 0.9822, 0.8082, 0.7216], ["Sc", 0.7108, 0.0732, 0.2844], ["O", 0.7271, 0.211, 0.9524], ["O", 0.1649, 0.5558, 0.8272], ["O", 0.1083, 0.2828, 0.8081], ["O", 0.6295, 0.2175, 0.1848], ["Sc", 0.3696, 0.852, 0.0038], ["O", 0.6981, 0.9581, 0.8941], ["Sc", 0.3418, 0.5308, 0.8682], ["Sc", 0.9785, 0.5827, 0.4514], ["O", 0.9245, 0.0313, 0.9537], ["O", 0.2263, 0.3878, 0.0013], ["O", 0.9826, 0.2134, 0.4819], ["Tb", 0.959, 0.3436, 0.6485], ["O", 0.2056, 0.1167, 0.0248], ["Tb", 0.866, 0.0529, 0.5375], ["O", 0.4236, 0.2349, 0.0218], ["Sc", 0.1301, 0.7213, 0.9309], ["O", 0.317, 0.961, 0.5535], ["O", 0.8997, 0.9669, 0.7053], ["Sc", 0.6021, 0.6322, 0.6692], ["O", 0.7928, 0.9368, 0.3933], ["O", 0.7223, 0.7043, 0.5425], ["O", 0.1024, 0.7283, 0.346], ["O", 0.0426, 0.956, 0.4373], ["Sc", 0.4448, 0.411, 0.6191], ["O", 0.4223, 0.9911, 0.1218], ["O", 0.6088, 0.3965, 0.688], ["O", 0.1963, 0.8184, 0.072], ["Tb", 0.3462, 0.8245, 0.7041], ["Sc", 0.8107, 0.586, 0.8936], ["O", 0.7521, 0.4518, 0.2493], ["Tb", 0.8791, 0.3171, 0.3525], ["O", 0.6703, 0.9544, 0.1526], ["Sc", 0.2317, 0.8536, 0.4203], ["O", 0.8163, 0.207, 0.6795], ["O", 0.6736, 0.6493, 0.8198], ["Sc", 0.6365, 0.8678, 0.4883], ["O", 0.3781, 0.3544, 0.7887], ["O", 0.1297, 0.2299, 0.245], ["Tb", 0.2158, 0.3772, 0.3955], ["O", 0.7888, 0.6625, 0.0719], ["O", 0.8458, 0.4652, 0.4966], ["O", 0.4875, 0.2459, 0.5238], ["O", 0.3816, 0.2675, 0.2757], ["O", 0.5821, 0.7295, 0.3475], ["O", 0.8691, 0.6704, 0.3239], ["Sc", 0.6419, 0.2117, 0.6178], ["O", 0.3069, 0.7231, 0.523], ["O", 0.5779, 0.1501, 0.7874], ["O", 0.3429, 0.7596, 0.2875], ["O", 0.1505, 0.7999, 0.757], ["O", 0.5427, 0.9958, 0.3731], ["Sc", 0.3096, 0.1298, 0.1667], ["Sc", 0.7138, 0.5905, 0.4081], ["Sc", 0.198, 0.6827, 0.1983], ["Tb", 0.5775, 0.0863, 0.0253], ["O", 0.5625, 0.5123, 0.4799], ["Sc", 0.385, 0.3968, 0.129], ["Tb", 0.5982, 0.5911, 0.0991], ["O", 0.415, 0.5891, 0.7037], ["Sc", 0.9008, 0.5665, 0.173], ["O", 0.0157, 0.4643, 0.3006], ["Sc", 0.5081, 0.8675, 0.2351], ["O", 0.9514, 0.3877, 0.0672], ["O", 0.5077, 0.7665, 0.0791], ["Sc", 0.1094, 0.4022, 0.1508], ["Tb", 0.1898, 0.5971, 0.6289], ["O", 0.2486, 0.4946, 0.2204], ["Sc", 0.2677, 0.2387, 0.8956], ["O", 0.4661, 0.4924, 0.9906], ["O", 0.5394, 0.8154, 0.648], ["O", 0.0706, 0.5989, 0.0837], ["O", 0.318, 0.7124, 0.8997], ["O", 0.8641, 0.1721, 0.205], ["O", 0.6681, 0.017, 0.5996], ["Tb", 0.8189, 0.8647, 0.0279], ["O", 0.7211, 0.2096, 0.4282], ["O", 0.7079, 0.4501, 0.9872], ["O", 0.9389, 0.7368, 0.887], ["Sc", 0.7749, 0.3077, 0.0904], ["Sc", 0.5849, 0.9619, 0.7611], ["Sc", 0.1238, 0.1172, 0.4015], ["O", 0.0899, 0.4593, 0.5378], ["Tb", 0.5772, 0.3431, 0.8762], ["O", 0.9209, 0.4685, 0.8009], ["O", 0.4876, 0.4973, 0.2436], ["Tb", 0.5602, 0.3325, 0.3446]]}, "run_times": ["r²SCAN and HSE06 on the channel's crystal in our DFT code (8 atoms): 40 s on 16 vCPUs (AMD EPYC).", "melt and quench of the insulator on the channel with PET-MAD, 10 runs (229 atoms): 654 to 1,283 s each on 16 vCPUs (AMD EPYC, Intel Xeon).", "r²SCAN relaxation of the stack in our DFT code, 10 runs (229 atoms): 220 to 817 s each on 16 vCPUs (AMD EPYC, Intel Xeon).", "melt, quench and vibrations of the glass with PET-MAD, on its energy's gradient, 6 runs (100 atoms): 3,199 to 3,468 s each on 4 vCPUs (AMD EPYC).", "r²SCAN relaxation of the glass in our DFT code, 6 runs (100 atoms): 87 to 298 s each on 16 vCPUs (AMD EPYC).", "levels of the glass in our DFT code, once with HSE06 and twice with dielectric-dependent PBE0, 6 runs (100 atoms): 228 to 410 s each on 16 vCPUs (AMD EPYC, Intel Xeon)."]}